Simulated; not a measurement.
{"material": "RuAl(110) on SiO₂(0001) (quartz structure)", "family": "metal films on ceramics with which they would react", "design": {"metal": "RuAl(110)", "substrate": "SiO2(0001)"}, "interface": "RuAl(110) on SiO₂(0001) (quartz structure)", "metal_structure": "caesium chloride", "model": "A clean film on a clean face, at 0 K. It is strained to a common cell with at least six of its atoms to a layer, and never to a smaller one or a multiple of that, even where the two lattices match, so it usually meets the face at many different sites. The work of adhesion is the work to part them, or twice the metal's surface energy if that is less. The contact angle follows from it by the Young–Dupré equation.", "method": "r²SCAN+rVV10 with PAW, in the DFT code. The learned potential PET-MAD searched for the face's reconstruction and the film's placing, and DFT relaxed the lowest that it found, with the ceramic's lower half held and the film's outer layers rigid. There is no dipole correction. Each material's crystal, the ceramic's surface energy and the metal's were calculated once beforehand, and aren't among this design's timed runs. The crystals are from the DFT code, and a surface energy whose method isn't given above is from the DFT code.", "check_against_measurements": {"summary": "This method failed its check. On 45 pairs that would react, changes in the work of adhesion were 1.3 J/m² from those of liquid drops, mostly read at second hand, where 0.45 was allowed and predicting none gives 0.94. Under half of the large changes had the right sign. The drops' works were divided by 0.78, for temperature. A real drop lies on the products of its reaction, while this film lies on the unreacted crystal. The angle was not scored, and the height and any barrier are unchecked.", "properties": {}}, "warnings": ["The film is perfectly ordered, and none of its elements is let gather at a face. Its contact angle is only formal."], "work_of_adhesion_J_per_m2": 0.32, "work_to_part_J_per_m2": 0.32, "work_to_part_before_sides_relax_J_per_m2": 0.32, "work_to_part_by_PET_MAD_J_per_m2": 0.11, "given_back_as_sides_relax_J_per_m2": {"film": 0.0, "ceramic": 0.0}, "contact_angle_degrees": 152, "metal_surface_energy_J_per_m2": 2.7, "ceramic_surface_energy_mean_of_both_faces_J_per_m2": 0.79, "first_layer_above_highest_ceramic_atom_angstrom": 3.18, "first_layer_to_nearest_ceramic_atom": {"Al–O": {"least_angstrom": 3.34, "mean_angstrom": 3.55, "film_atoms": 5, "film_atoms_near_the_least": 4, "near_means_within_angstrom": 0.35}, "Al–Si": {"least_angstrom": 4.07, "mean_angstrom": 4.31, "film_atoms": 5, "film_atoms_near_the_least": 3, "near_means_within_angstrom": 0.35}, "Ru–O": {"least_angstrom": 3.2, "mean_angstrom": 3.42, "film_atoms": 5, "film_atoms_near_the_least": 3, "near_means_within_angstrom": 0.35}, "Ru–Si": {"least_angstrom": 3.93, "mean_angstrom": 3.99, "film_atoms": 5, "film_atoms_near_the_least": 5, "near_means_within_angstrom": 0.35}}, "in_the_top_angstrom_of_a_cell_of_the_bare_face": "3 O and 2 Si", "area_angstrom2": 61.7, "film_principal_strains": [0.0526, -0.0649], "angle_as_laid_between_film_shortest_in_plane_bond_and_face_shortest_repeat_degrees": 0.0, "k_mesh": [5, 2, 1], "electron_barrier_with_HSE06_edges_eV": 2.55, "ceramic_HSE06_gap_on_its_mesh_eV": 7.91, "barrier_range_over_the_middle_atoms_eV": 0.12, "barrier_definition": "The bulk's HSE06 conduction edge, lined up on the electrostatic potential at the slab's middle atoms, less the slab's r²SCAN+rVV10 Fermi level. The range is the span of those atoms' line-ups. That span is between single sites of a thin, relaxed slab, and isn't the mean's error. In 173 test designs the innermost atoms alone moved the mean by at most about 0.25 eV.", "crystals": ["RuAl is indexed in Pm-3m, with a = 2.977 Å, as DFT relaxed it. It started from the Crystallography Open Database's entry 1527371, which PET-MAD relaxed first."], "structure_relaxed_by_PET_MAD": {"cell_angstrom": [[-4.873, 0.0, 0.0], [-2.436, -12.66, 0.0], [0.0, 0.0, 34.071]], "elements": ["O", "O", "O", "Si", "Si", "Si", "O", "O", "O", "O", "O", "O", "Si", "Si", "Si", "O", "O", "O", "O", "O", "O", "Si", "Si", "Si", "O", "O", "O", "O", "O", "O", "Si", "Si", "Si", "O", "O", "O", "O", "O", "O", "Si", "Si", "Si", "O", "O", "O", "O", "O", "O", "Si", "Si", "Si", "O", "O", "O", "O", "O", "O", "Si", "Si", "Si", "O", "O", "O", "O", "O", "O", "Si", "Si", "Si", "O", "O", "O", "O", "O", "O", "Si", "Si", "Si", "O", "O", "O", "Al", "Al", "Al", "Al", "Al", "Ru", "Ru", "Ru", "Ru", "Ru", "Al", "Al", "Al", "Al", "Al", "Ru", "Ru", "Ru", "Ru", "Ru", "Al", "Al", "Al", "Al", "Al", "Ru", "Ru", "Ru", "Ru", "Ru", "Al", "Al", "Al", "Al", "Al", "Ru", "Ru", "Ru", "Ru", "Ru"], "positions_angstrom": [[-5.462, -10.373, 5.584], [-3.026, -6.153, 5.584], [-0.59, -1.933, 5.584], [-6.052, -8.987, 6.124], [-3.616, -4.767, 6.124], [-1.179, -0.547, 6.124], [-5.089, -7.763, 5.731], [-2.652, -3.543, 5.731], [-2.652, -11.983, 5.731], [-2.642, -8.72, 5.5], [-5.078, -4.5, 5.5], [-2.642, -0.28, 5.5], [-3.554, -7.563, 6.151], [-1.118, -3.343, 6.151], [-5.991, -11.783, 6.151], [-3.76, -4.883, 7.738], [-1.324, -0.663, 7.738], [-6.196, -9.103, 7.738], [-3.422, -7.615, 7.778], [-0.986, -3.395, 7.778], [-5.859, -11.835, 7.778], [-2.503, -8.571, 8.711], [-4.939, -4.351, 8.711], [-2.503, -0.132, 8.711], [-5.902, -5.514, 9.27], [-3.466, -1.294, 9.27], [-3.466, -9.734, 9.27], [-1.797, -7.883, 9.984], [-4.233, -3.663, 9.984], [-4.233, -12.103, 9.984], [-6.011, -6.518, 10.525], [-3.574, -2.298, 10.525], [-3.574, -10.738, 10.525], [-4.532, -6.737, 11.128], [-2.095, -2.517, 11.128], [-6.968, -10.957, 11.128], [-2.087, -5.953, 11.708], [-4.524, -1.733, 11.708], [-4.524, -10.173, 11.708], [-3.567, -6.179, 12.306], [-1.131, -1.959, 12.306], [-6.004, -10.399, 12.306], [-4.058, -4.776, 12.946], [-1.649, -0.569, 12.947], [-6.489, -8.994, 12.948], [-3.555, -7.289, 13.492], [-1.109, -3.067, 13.498], [-5.996, -11.515, 13.495], [-2.611, -8.443, 14.09], [-5.042, -4.226, 14.096], [-2.626, -0.016, 14.102], [-5.9, -5.472, 14.663], [-3.469, -1.25, 14.721], [-3.468, -9.694, 14.642], [-1.842, -7.832, 15.384], [-4.251, -3.632, 15.384], [-4.248, -12.069, 15.364], [-1.284, -6.427, 15.918], [-3.733, -2.228, 15.96], [-3.728, -10.651, 15.893], [-4.871, -6.763, 16.866], [-2.479, -2.557, 16.955], [-2.448, -10.969, 16.851], [-2.293, -5.65, 16.936], [-4.792, -1.506, 16.966], [-4.782, -9.898, 16.878], [-4.749, -6.854, 18.476], [-2.345, -2.617, 18.567], [-2.346, -11.048, 18.462], [-1.319, -6.624, 19.176], [-3.783, -2.35, 19.27], [-3.806, -10.848, 19.125], [-4.166, -8.285, 18.906], [-1.764, -4.048, 19.02], [-6.624, -12.466, 18.923], [-4.764, -9.716, 18.478], [-2.29, -5.494, 18.54], [-4.757, -1.264, 18.559], [-3.789, -5.704, 19.072], [-1.371, -1.462, 19.132], [-6.259, -9.886, 19.041], [-6.577, -9.424, 22.266], [-8.121, -6.968, 22.286], [-8.551, -14.515, 22.272], [-10.053, -12.037, 22.277], [-11.964, -17.054, 22.278], [-9.019, -9.504, 22.262], [-5.681, -6.893, 22.222], [-10.99, -14.557, 22.209], [-7.61, -11.972, 22.255], [-9.528, -17.067, 22.246], [-8.322, -10.738, 24.358], [-9.786, -8.194, 24.321], [-10.27, -15.793, 24.332], [-6.86, -13.272, 24.322], [-8.81, -18.328, 24.342], [-7.348, -8.202, 24.375], [-11.247, -18.33, 24.369], [-9.3, -13.271, 24.371], [-10.759, -10.733, 24.366], [-7.834, -15.794, 24.37], [-6.616, -9.467, 26.466], [-8.078, -6.935, 26.466], [-8.565, -14.531, 26.466], [-10.027, -11.999, 26.466], [-11.976, -17.062, 26.466], [-9.053, -9.467, 26.466], [-5.642, -6.935, 26.466], [-11.002, -14.53, 26.466], [-7.591, -11.998, 26.466], [-9.54, -17.062, 26.466], [-8.322, -10.733, 28.571], [-9.784, -8.201, 28.571], [-10.271, -15.796, 28.571], [-6.86, -13.265, 28.571], [-8.809, -18.328, 28.571], [-7.347, -8.201, 28.571], [-11.246, -18.328, 28.571], [-9.296, -13.264, 28.571], [-10.758, -10.733, 28.571], [-7.834, -15.796, 28.571]]}, "structure_relaxed_by_DFT": {"cell_angstrom": [[-4.873, 0.0, 0.0], [-2.436, -12.66, 0.0], [0.0, 0.0, 34.071]], "elements": ["O", "O", "O", "Si", "Si", "Si", "O", "O", "O", "O", "O", "O", "Si", "Si", "Si", "O", "O", "O", "O", "O", "O", "Si", "Si", "Si", "O", "O", "O", "O", "O", "O", "Si", "Si", "Si", "O", "O", "O", "O", "O", "O", "Si", "Si", "Si", "O", "O", "O", "O", "O", "O", "Si", "Si", "Si", "O", "O", "O", "O", "O", "O", "Si", "Si", "Si", "O", "O", "O", "O", "O", "O", "Si", "Si", "Si", "O", "O", "O", "O", "O", "O", "Si", "Si", "Si", "O", "O", "O", "Al", "Al", "Al", "Al", "Al", "Ru", "Ru", "Ru", "Ru", "Ru", "Al", "Al", "Al", "Al", "Al", "Ru", "Ru", "Ru", "Ru", "Ru", "Al", "Al", "Al", "Al", "Al", "Ru", "Ru", "Ru", "Ru", "Ru", "Al", "Al", "Al", "Al", "Al", "Ru", "Ru", "Ru", "Ru", "Ru"], "positions_angstrom": [[-5.462, -10.373, 5.584], [-3.026, -6.153, 5.584], [-0.59, -1.933, 5.584], [-6.052, -8.987, 6.124], [-3.616, -4.767, 6.124], [-1.179, -0.547, 6.124], [-5.089, -7.763, 5.731], [-2.652, -3.543, 5.731], [-2.652, -11.983, 5.731], [-2.642, -8.72, 5.5], [-5.078, -4.5, 5.5], [-2.642, -0.28, 5.5], [-3.554, -7.563, 6.151], [-1.118, -3.343, 6.151], [-5.991, -11.783, 6.151], [-3.76, -4.883, 7.738], [-1.324, -0.663, 7.738], [-6.196, -9.103, 7.738], [-3.422, -7.615, 7.778], [-0.986, -3.395, 7.778], [-5.859, -11.835, 7.778], [-2.503, -8.571, 8.711], [-4.939, -4.351, 8.711], [-2.503, -0.132, 8.711], [-5.902, -5.514, 9.27], [-3.466, -1.294, 9.27], [-3.466, -9.734, 9.27], [-1.797, -7.883, 9.984], [-4.233, -3.663, 9.984], [-4.233, -12.103, 9.984], [-6.011, -6.518, 10.525], [-3.574, -2.298, 10.525], [-3.574, -10.738, 10.525], [-4.532, -6.737, 11.128], [-2.095, -2.517, 11.128], [-6.968, -10.957, 11.128], [-2.087, -5.953, 11.708], [-4.524, -1.733, 11.708], [-4.524, -10.173, 11.708], [-3.567, -6.179, 12.306], [-1.131, -1.959, 12.306], [-6.004, -10.399, 12.306], [-4.058, -4.77, 12.925], [-1.633, -0.554, 12.923], [-6.488, -8.987, 12.926], [-3.56, -7.301, 13.474], [-1.12, -3.079, 13.478], [-6.002, -11.525, 13.474], [-2.616, -8.456, 14.083], [-5.054, -4.238, 14.086], [-2.627, -0.024, 14.086], [-5.906, -5.503, 14.609], [-3.467, -1.286, 14.634], [-3.465, -9.725, 14.595], [-1.84, -7.849, 15.361], [-4.266, -3.64, 15.36], [-4.264, -12.078, 15.348], [-1.282, -6.436, 15.897], [-3.725, -2.228, 15.915], [-3.722, -10.66, 15.878], [-4.857, -6.758, 16.816], [-2.446, -2.553, 16.859], [-2.431, -10.976, 16.805], [-2.3, -5.65, 16.879], [-4.768, -1.462, 16.885], [-4.766, -9.882, 16.839], [-4.738, -6.84, 18.44], [-2.325, -2.613, 18.485], [-2.324, -11.045, 18.43], [-1.323, -6.631, 19.103], [-3.782, -2.382, 19.143], [-3.792, -10.849, 19.069], [-4.138, -8.269, 18.848], [-1.724, -4.038, 18.917], [-6.593, -12.465, 18.864], [-4.744, -9.702, 18.451], [-2.284, -5.484, 18.493], [-4.742, -1.255, 18.496], [-3.79, -5.67, 19.003], [-1.37, -1.434, 19.022], [-6.248, -9.865, 18.976], [-6.595, -9.43, 22.318], [-8.124, -6.977, 22.335], [-8.56, -14.514, 22.333], [-10.064, -12.047, 22.324], [-11.979, -17.063, 22.326], [-9.038, -9.509, 22.332], [-5.682, -6.907, 22.305], [-11.0, -14.562, 22.301], [-7.62, -11.976, 22.332], [-9.543, -17.072, 22.331], [-8.334, -10.742, 24.454], [-9.796, -8.201, 24.421], [-10.284, -15.8, 24.437], [-6.871, -13.277, 24.424], [-8.82, -18.338, 24.443], [-7.359, -8.209, 24.431], [-11.256, -18.335, 24.425], [-9.308, -13.273, 24.431], [-10.77, -10.739, 24.421], [-7.848, -15.803, 24.427], [-6.628, -9.474, 26.528], [-8.089, -6.942, 26.528], [-8.577, -14.538, 26.528], [-10.038, -12.006, 26.528], [-11.988, -17.069, 26.528], [-9.064, -9.474, 26.528], [-5.653, -6.942, 26.528], [-11.013, -14.537, 26.528], [-7.602, -12.005, 26.528], [-9.551, -17.069, 26.528], [-8.333, -10.74, 28.633], [-9.795, -8.208, 28.633], [-10.282, -15.803, 28.633], [-6.871, -13.272, 28.633], [-8.82, -18.335, 28.633], [-7.358, -8.208, 28.633], [-11.257, -18.335, 28.633], [-9.308, -13.271, 28.633], [-10.769, -10.74, 28.633], [-7.846, -15.803, 28.633]]}, "notes_on_the_results": {"warnings": ["By PET-MAD's energies of known phases, these two would react, by 0.24 eV an atom. This is their contact before any new phase has grown."]}, "run_times": ["search of a film's placings with PET-MAD (121 atoms): 94 s on 16 vCPUs (AMD EPYC).", "r²SCAN+rVV10 relaxation of a slab, 5 runs (40 to 121 atoms): 60 to 298 s each on 16 vCPUs (Intel Xeon).", "r²SCAN+rVV10 relaxation of a joined cell (121 atoms): 284 s on 16 vCPUs (AMD EPYC).", "r²SCAN+rVV10 relaxation of a bare slab, 2 runs (81 atoms): 64 to 182 s each on 16 vCPUs (AMD EPYC, Intel Xeon).", "r²SCAN+rVV10 relaxation of a bare film in the DFT code, 2 runs (40 atoms): 71 to 141 s each on 16 vCPUs (AMD EPYC).", "r²SCAN+rVV10 single point of a crystal (9 atoms): 11 s on 16 vCPUs (Intel Xeon).", "HSE06 single point of a crystal (9 atoms): 10 s on 16 vCPUs (AMD EPYC).", "r²SCAN+rVV10 single point of a joined cell (121 atoms): 78 s on 16 vCPUs (AMD EPYC)."]}